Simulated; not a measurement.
{"formula": "Na2CaZn2S4", "space_group": "C2/m", "property": "band gap", "method": {"name": "HSE06, without phonons or spin–orbit coupling, but for the values that name the coupling", "program": "dft", "known_error": "In our tests on 150 semiconductors to which it gave 1 to 4 eV, HSE06 missed the measured gap by 0.3 eV on average, and was up to about 1 eV too narrow in ionic ones."}, "notes": ["Coordinates of k are in the reciprocal axes of the conventional cell."], "structure": {"cell": {"a": 15.236, "b": 3.866, "c": 7.874, "beta": 121.15}, "sites": [["Na", "4i", 0.1188, 0, 0.6855], ["Ca", "2a", 0, 0, 0], ["Zn", "4i", 0.3324, 0, 0.6293], ["S", "4i", 0.2244, 0, 0.272], ["S", "4i", 0.4975, 0, 0.2531]], "relaxed_in": "r²SCAN", "starting_structure": "a calculated one from the Alexandria database"}, "values": {"band_gap_eV": 3.31, "gap_type": "indirect", "valence_top_at": "zone-boundary point k = (0, 0, 0.5)", "conduction_bottom_at": "Γ", "least_direct_gap_eV": 3.43, "least_direct_gap_at": "Γ", "band_gap_with_spin_orbit_eV": 3.31}, "ground_state": {"method": "r²SCAN", "program": "dft", "energy_above_hull_meV_per_atom": 62, "band_gap_eV": 2.77, "magnetic_order": "none"}, "notes_on_the_results": {"notes": ["Spin–orbit coupling doesn't change the gap in r²SCAN on this structure, and so is taken not to change HSE06's."]}, "run_times": {"this_property": ["HSE06 single point with band energies (9 atoms, 54 k-points, bands at 4 k-points): 6 s on 16 vCPUs (AMD EPYC).", "r²SCAN+SOC single point with band energies (9 atoms, 48 k-points, with a search for the band edges over many further k-points): 6 s on 16 vCPUs (AMD EPYC).", "Together these used 3.2 vCPU-minutes.", "Of these, the runs added for a study of the band edges with spin–orbit coupling (methods run: r²SCAN+SOC) used 96 vCPU-seconds.", "A calculation may also rest on runs that weren't added for it."]}}